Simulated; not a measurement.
{"formula": "LaSc2Te4", "space_group": "Cmcm", "property": "Bader charges", "method": {"name": "r²SCAN+rVV10, with Bader's analysis of the density", "program": "our DFT code", "known_error": "In our tests on over 100 crystals, our DFT code's and VASP's mean charges of an element differed by 0.01 e in the median, and by about 0.3 e at most, in perchlorates, where our DFT code's match a calculation with all the electrons."}, "notes": ["Sites are numbered by element in the order of the structure's list, and are given only where an element's atoms differ by 0.05 e or more.", "A Bader charge is not an oxidation state: in a salt it's usually smaller, and in an alloy it also counts how the atoms share the space.", "Our own script averages the atoms' charges, and gives any maximum of the density on a bond between two like atoms of a non-metal or metalloid to those atoms.", "Electrons between the atoms, as in an electride, count as an atom's unless the density has a maximum there.", "The values leave out spin–orbit coupling."], "values": {"mean_charges_e": {"La": 1.69, "Sc": 1.63, "Te": -1.24}, "charges_of_unlike_sites_e": {"Te1": -1.3, "Te2": -1.17, "Te3": -1.23}, "mean_basin_volumes_Å3": {"La": 23.6, "Sc": 12.2, "Te": 40.4}}, "structure": {"cell": {"a": 4.253, "b": 13.707, "c": 14.364}, "sites": [["La", "4c", 0, 0.1206, 0.25], ["Sc", "8f", 0, 0.371, 0.063], ["Te", "4a", 0, 0, 0], ["Te", "4c", 0, 0.4459, 0.25], ["Te", "8f", 0, 0.2694, 0.6153]], "relaxed_in": "r²SCAN+rVV10", "starting_structure": "a calculated one from the Alexandria database"}, "ground_state": {"method": "r²SCAN+rVV10", "program": "our DFT code", "energy_above_hull_meV_per_atom": 33, "magnetic_order": "none"}, "run_times": {"this_property": ["Our DFT code, r²SCAN+rVV10 single point with Bader charges (14 atoms, 240 k-points): 31 s on 16 vCPUs (AMD EPYC)."]}}